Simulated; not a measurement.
{"formula": "V3Se4", "space_group": "C2/m", "property": "dilute substitutional solute", "of": {"solute": "Ga"}, "method": {"name": "r²SCAN supercell, relaxed in a fixed cell and corrected for its strain", "program": "dft", "known_error": "In pure non-magnetic metals, plain r²SCAN missed 22 measured heats of solution by 0.13 eV on average and up to 0.5, 32 changes of volume by 0.6 Å³ and up to 3.8, with transition metals' the worst, and 18 bindings with a vacancy by 0.07 eV and up to 0.2, and all three heats at saturation were 0.3 to 0.7 eV too high; no compound was checked; no magnet was checked in this functional."}, "notes": ["One atom of Ga took the place of one of V or Se in an antiferromagnetic supercell of 56 atoms that repeats every 9.7 Å, and the atoms were relaxed in the fixed cell. Each of four unlike sites was calculated.", "An element's sites are numbered in the order in which the structure lists them.", "The remaining notes are on the crystal's structure and ground state.", "r²SCAN can give a metal moments that are too large, or that the real one lacks, and can choose the wrong order.", "r²SCAN's large moments on V made several metals' volumes over 5% too large in our tests."], "caution": "Some of these results are doubtful; see the notes after them.", "values": {"replaces": "V", "site": ["V", "4i", 0.2571, 0, 0.2914], "heat_of_solution_from_its_element_eV": -0.45, "chemical_potential_of_the_replaced_atom_for_that_heat_from_its_element_eV": -1.92, "heat_of_solution_at_saturation_eV": 0.67, "change_of_volume_Å3_per_solute_atom": 5.5}, "structure": {"cell": {"a": 13.303, "b": 3.601, "c": 6.352, "beta": 116.88}, "sites": [["V", "2a", 0, 0, 0], ["V", "4i", 0.2571, 0, 0.2914], ["Se", "4i", 0.1146, 0, 0.4479], ["Se", "4i", 0.3647, 0, 0.0257]], "relaxed_in": "r²SCAN", "starting_structure": "a measured one from the Crystallography Open Database"}, "ground_state": {"method": "r²SCAN", "program": "dft", "energy_above_hull_meV_per_atom": 0, "magnetic_order": "antiferromagnetic"}, "notes_on_the_results": {"notes": ["Its heat of solution on V2 is −0.45 eV, counted from α-Ga (space group Cmce), so dissolving it gives off heat. That is for the growth of the host that favours the solute most, with a chemical potential, counted from the element at 0 K, of −1.92 eV for V, in equilibrium with solid V₅Se₈ from the Materials Project. The heat would be −0.21 eV on V1, 1.83 eV on Se1 and 2.12 eV on Se2, in the growth that favours each. So those differences needn't be site preferences. The Ga prefers the site of V2 to that of Se1 by 2.86 eV where the host is grown poorest in V, and the site of V2 to that of Se1 by 1.49 eV where it is poorest in Se. At saturation the heat on V2 is 0.67 eV, with chemical potentials, counted from the elements at 0 K, of −0.64 eV for Ga and −1.44 eV for V, in equilibrium with solid Ga₇Se₁₀ (structure by analogy) and solid GaSe from the Materials Project. That heat depends on how stable solid Ga₇Se₁₀ really is, for which only a predicted structure was used. The higher the heat at saturation, the less dissolves.", "With the Ga on V2, relaxing moves the nearest atoms: 6 Se by between 0.13 Å inwards and 0.06 Å outwards. The Ga ends 0.19 Å off the site, and as nearest neighbours has 6 Se at 2.45 to 2.80 Å. By the cell's stress and the host's bulk modulus, each atom of Ga would swell the crystal by 5.5 Å³, or 29% of a mean atom's volume. The Ga itself has next to no moment. The cell has a net moment of 1.95 μB.", "On V1 the Ga would change the volume by +4.1 Å³, and has 6 Se at 2.56 to 2.62 Å. On Se1 it would change the volume by −2.0 Å³, and has 4 V at 2.64 to 2.83 Å and 1 Se at 2.78 Å. On Se2 it would change the volume by −0.2 Å³, and has 5 V at 2.59 to 3.02 Å.", "No site between the atoms was calculated. Each cell was relaxed again after the Ga had been pushed 0.3 Å off its place, so that no symmetry could hold it. That gained no more than 0.02 eV. A lower form may still have been missed. Zero-point motion and the entropy of vibrations are left out.", "Only the neutral solute was calculated. The host's bands only touch or overlap slightly, so the real crystal may have a gap, and a charged solute may then cost less.", "The remaining notes are on the crystal's structure and ground state.", "Its volume ends 6% larger than in the measured structure from which it began, which is beyond the usual error.", "In its magnetic order, a distortion strains the crystal by up to 1.1% and shifts atoms by up to 0.04 Å, which is averaged out in the structure that is given.", "The ground state's bands, in r²SCAN, touch or overlap only slightly, and that functional can close a real gap."]}, "run_times": {"this_property": ["Choice of a supercell: 2 s on 16 vCPUs (Intel Xeon).", "r²SCAN single point (14 atoms, 600 k-points, spin-polarised): 47 s on 16 vCPUs (AMD EPYC).", "r²SCAN single point, 6 runs (spin-polarised): from 50 s (14 atoms, 600 k-points) to 10 min (56 atoms, 150 k-points) on 16 vCPUs (AMD EPYC), summing to 36 min.", "r²SCAN relaxation in a fixed cell, 12 runs (56 atoms, 18 k-points, spin-polarised): from 82 s (4 steps) to 8.0 min (6 steps) on 16 vCPUs, summing to 38 min.", "Together these used 20 vCPU-hours.", "Its runs, timed or not, include those on the perfect crystal, but not any shared ones behind its elements' energies and its competing phases."]}}